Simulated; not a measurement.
{"formula": "In2Te3", "space_group": "Imm2", "property": "relaxed structure and ground state", "method": {"name": "r²SCANh", "program": "dft", "in_general": "The crystal is relaxed with density functional theory in a plane-wave PAW code, using r²SCANh, a hybrid of r²SCAN with a tenth of exact exchange, with spin. DFT starts from a learned potential's guess (PET-MAD or PET-OMat) where that lies near the starting structure, and from the starting structure too where the guess goes far. A few collinear magnetic orders are tried wherever a moment survives, and the relaxation keeps the starting symmetry unless such an order lowers it. All this is at 0 K, for perfectly ordered crystals, without zero-point energy, spin–orbit coupling, a Hubbard U or long-range dispersion forces. Here r²SCAN relaxes each crystal first and searches its magnetic orders. r²SCANh then relaxes it again on a coarser k-mesh, and its energy is corrected to the usual mesh by the change that r²SCAN shows between the two. That leaves an error of about 2 meV per atom in an insulator, and up to 20 in a metal. Where both functionals give a crystal no moments and a gap of over 0.15 eV, and r²SCAN shows that the coarser mesh displaces its structure, that is corrected in the same way.", "caveats": ["Spin–orbit coupling, which is left out, may narrow this gap. In our tests on 257 tellurides, pooled over methods from PBE and r²SCAN to hybrids and G₀W₀, it took 0.2 eV off the gap in the median, and up to 0.6.", "The real crystal is zinc blende with a third of its In sites empty, at random or in a large superstructure. This is a small ordered model of it, in Imm2."]}, "values": {"volume_Å3_per_atom": 37.13, "density_g_per_cm3": 5.48, "formation_energy_eV_per_atom": -0.485, "band_gap_eV": 1.06, "least_direct_gap_eV": 1.13, "magnetic_order": "none"}, "structure": {"cell": {"a": 4.408, "b": 13.309, "c": 6.329}, "sites": [["In", "4d", 0, 0.16, 0], ["Te", "2a", 0, 0, 0.2696], ["Te", "4d", 0, 0.3463, 0.2147]], "relaxed_in": "r²SCANh", "starting_structure": "a calculated one from the Materials Project", "before_relaxation": {"space_group": "Imm2", "cell": {"a": 4.474, "b": 13.414, "c": 6.449}, "sites": [["In", "4d", 0, 0.1613, 0], ["Te", "2a", 0, 0, 0.2669], ["Te", "4d", 0, 0.3476, 0.2166]]}}, "notes_on_the_results": {"notes": ["Relaxed In₂Te₃: space group Imm2, 5 atoms in the primitive cell, 37.13 Å³ per atom, 5.48 g/cm³", "Neighbours: In has 4 Te (1 at 2.73, 1 at 2.83 and 2 at 2.85 Å) [InTe₄ tetrahedron, angles 101 to 113°]. Te1 has 2 In at 2.73 Å (103° apart). Te2 has 3 In (1 at 2.83 and 2 at 2.85 Å).", "Formation energy: −0.485 eV per atom, from tetragonal In (space group I4/mmm) and trigonal Te (space group P3_121).", "Magnetism: no moments.", "r²SCAN had relaxed the crystal to 37.35 Å³ per atom.", "Band gap (r²SCANh): 1.06 eV, indirect, from the zone-boundary point k = (0, 1, 0) to Γ. The least direct gap is 1.13 eV, at Γ. Spin–orbit coupling, which is left out, may narrow this gap. In our tests on 257 tellurides, pooled over methods from PBE and r²SCAN to hybrids and G₀W₀, it took 0.2 eV off the gap in the median, and up to 0.6. On this structure r²SCAN's gap is 0.59 eV, and its least direct gap is 0.66 eV. Here k is in the reciprocal axes of the conventional cell."]}, "run_times": {"this_calculation": ["The learned potential PET-MAD, first guess at the structure, which DFT may not use (5 atoms): 16 s on 4 vCPUs (AMD EPYC).", "r²SCAN single point, 3 runs (5 atoms): from 4 s (48 k-points) to 19 s (48 k-points, spin-polarised) on 4 vCPUs, summing to 33 s.", "r²SCAN relaxation, 2 runs (5 atoms): 25 s (192 k-points, 2 steps) and 60 s (120 k-points, 7 steps) on 4 vCPUs (Intel Xeon).", "r²SCANh relaxation (5 atoms, 48 k-points, 4 steps): 2.3 min on 16 vCPUs (Intel Xeon).", "r²SCAN single point with band energies, 2 runs (5 atoms, 135 k-points): 10 s (bands at 8 k-points) and 24 s (bands at 110 k-points) on 4 vCPUs (Intel Xeon).", "r²SCANh single point (5 atoms, 72 k-points): 18 s on 16 vCPUs (AMD EPYC).", "r²SCANh single point with band energies (5 atoms, 72 k-points, bands at 2 k-points): 43 s on 16 vCPUs (Intel Xeon).", "Together these used 64 vCPU-minutes."]}}